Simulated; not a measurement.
{"formula": "Lu2Ru2O7", "space_group": "Fd-3m", "property": "a calculation that gave no result", "of": {"calculation": "a slab", "settings": {"faces": 3, "most_electrons": 3000, "hybrid_electrons": 1200, "states": true, "thickness": 12, "hybrid": true}, "face": "(3 1 1)", "cut": "1 of 2"}, "method": {"name": "a slab, for the crystal as relaxed in r²SCAN", "program": "dft"}, "notes": ["The remaining notes are on the crystal's structure and ground state.", "r²SCAN can choose the wrong magnetic order, or give one to a crystal that really has none."], "caution": "The crystal's structure or ground state is in some doubt; see the notes after the results.", "structure": {"origin_choice": 2, "cell": {"a": 10.051}, "sites": [["Lu", "16c", 0, 0, 0], ["Ru", "16d", 0.5, 0.5, 0.5], ["O", "8a", 0.125, 0.125, 0.125], ["O", "48f", 0.4111, 0.125, 0.125]], "relaxed_in": "r²SCAN", "starting_structure": "a calculated one from the Materials Project"}, "ground_state": {"method": "r²SCAN", "program": "dft", "energy_above_hull_meV_per_atom": 0, "magnetic_order": "antiferromagnetic", "kind_of_order_is_decided_in_this_method": false}, "notes_on_the_results": {"notes": ["The slab of (3 1 1) gave no values. A run needed more time or memory than it was given.", "The remaining notes are on the crystal's structure and ground state.", "The magnetic order is undecided, since the states that were compared may fill their orbitals differently.", "In its magnetic order, a distortion shifts atoms by up to 0.02 Å, which is averaged out in the structure that is given.", "Without a U, the gap in r²SCAN of a compound with moments on an open d shell can be several times too narrow.", "The ground state leaves out spin–orbit coupling, which is strong on Ru, and can change or remove the moments, and with them the order and any gap."]}, "run_times": {"this_calculation": ["The learned potential PET-OMat, first guess at the structure, which DFT may not use (44 atoms): 7 s on 4 vCPUs (Intel Xeon).", "The learned potential PET-OMat, screening and relaxations of candidate slabs, 6 runs: from 10 s (at most 96 atoms) to 12 min (at most 177 atoms, 4 faces) on 16 vCPUs, summing to 24 min.", "r²SCAN single point, 12 runs (spin-polarised): from 97 s (44 atoms, 4×4×4 k-mesh) to 2.1 h (132 atoms, 12 k-points, cell with vacuum) on 16 vCPUs (AMD EPYC), summing to 4.6 h.", "r²SCAN single point, 7 runs (spin-polarised): from 13 min (44 atoms, 480 k-points) to 8.0 h (264 atoms, 6 k-points, cell with vacuum) on 32 vCPUs, summing to 15 h.", "r²SCAN relaxation in a fixed cell, 5 runs (spin-polarised, cell with vacuum): from 1.8 h (88 atoms, 12 k-points, 11 steps) to 8.0 h (132 atoms, 12 k-points, 11 steps) on 16 vCPUs (AMD EPYC), summing to 18 h.", "r²SCAN relaxation in a fixed cell, 2 runs (132 atoms, spin-polarised, cell with vacuum): 1.8 h (16 k-points, 7 steps) and 8.5 h (24 k-points, 11 steps) on 32 vCPUs (AMD EPYC).", "r²SCAN single point with band energies, 2 runs (132 atoms, spin-polarised, cell with vacuum): 72 min (16 k-points, bands at 20 k-points) and 1.9 h (48 k-points, bands at 14 k-points) on 32 vCPUs.", "r²SCAN single point with band energies (44 atoms, 18 k-points, bands at 1 k-point, spin-polarised): 1.9 min on 4 vCPUs (AMD EPYC).", "r²SCAN single point with band energies, 2 runs (spin-polarised): 61 s (44 atoms, 32 k-points, bands at 1 k-point) and 98 min (132 atoms, 12 k-points, bands at 14 k-points, cell with vacuum) on 16 vCPUs (AMD EPYC).", "HSE06 single point with band energies (44 atoms, 18 k-points, bands at 1 k-point, spin-polarised): 8.4 min on 32 vCPUs (Intel Xeon).", "HSE06 single point, unfinished, 3 runs (88 atoms, spin-polarised, cell with vacuum): from 20 h (6 k-points) to 20 h (9 k-points) on 32 vCPUs (AMD EPYC), summing to 60 h.", "r²SCAN single point, out of memory, 2 runs (264 atoms, 20 k-points, spin-polarised, cell with vacuum): 11 to 12 s each on 16 vCPUs (AMD EPYC).", "r²SCAN single point, out of memory (264 atoms, 6 k-points, spin-polarised, cell with vacuum): 3 s on 32 vCPUs (AMD EPYC).", "r²SCAN single point, with its SCF unconverged (264 atoms, 6 k-points, spin-polarised, cell with vacuum): 4.6 h on 32 vCPUs (Intel Xeon).", "Together these used 3371 vCPU-hours."]}}